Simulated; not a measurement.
{"material": "amorphous Fe₆₇P₁₈Si₁₀B₅", "nominal_atomic_percent": {"B": 5.0, "Fe": 67.0, "P": 18.0, "Si": 10.0}, "how_its_cells_were_made": "The learned potential PET-OMat-S 1.0 cooled 4 melts of about 100 atoms (starting temperature 2300 to 2500 K) at 63 to 69 K/ps, with its pressure corrected to DFT's, to 45% of their starting temperature, and then to 300 K in a few ps. VASP, in r²SCAN at one k-point, with collinear spin from a ferromagnetic start, then relaxed each glass's atoms and volume at 0 K. So fast a quench leaves more disorder than a real glass has, and the composition may really crystallise or unmix.", "cell": "Number 1 of 4. One cell's values scatter about the glass's.", "atoms_in_the_cell": {"B": 5, "Fe": 65, "P": 17, "Si": 10}, "structure": {"method": "A learned potential's quench, relaxed in r²SCAN by VASP.", "cubic_cell_side_angstrom": 10.348, "positions_angstrom": {"B": [[0.24, 0.32, 5.2], [4.6, 8.45, 1.6], [3.7, 3.36, 2.09], [3.52, 0.96, 0.01], [9.07, 1.85, 0.57]], "Fe": [[9.03, 0.33, 2.11], [2.04, 3.28, 7.93], [4.24, 4.37, 9.01], [7.79, 2.36, 9.15], [1.17, 8.68, 5.04], [9.08, 8.19, 2.53], [7.46, 9.89, 8.52], [9.4, 5.57, 2.99], [2.65, 5.15, 3.3], [5.22, 9.09, 4.25], [5.68, 9.04, 7.11], [8.21, 2.92, 6.34], [2.68, 2.91, 0.2], [5.59, 6.46, 0.64], [9.52, 3.22, 2.15], [3.07, 2.76, 4.07], [1.07, 6.2, 5.4], [2.87, 1.21, 2.07], [3.32, 9.05, 6.04], [8.87, 5.47, 5.49], [3.13, 5.59, 7.09], [3.32, 9.85, 8.51], [7.25, 0.58, 0.47], [2.71, 7.06, 9.7], [5.07, 8.59, 9.86], [0.49, 1.66, 3.51], [1.08, 5.41, 1.29], [1.61, 1.16, 9.12], [7.21, 4.44, 1.34], [0.23, 4.39, 6.86], [2.28, 0.48, 4.67], [0.14, 3.2, 10.01], [9.11, 0.66, 6.79], [9.6, 0.5, 9.42], [5.15, 2.5, 0.44], [8.44, 6.82, 0.57], [4.04, 1.94, 8.55], [5.52, 2.72, 2.93], [8.56, 4.61, 8.41], [0.59, 7.99, 0.76], [4.9, 6.95, 3.09], [0.72, 1.25, 1.04], [0.96, 10.03, 7.07], [9.41, 8.31, 8.59], [6.88, 0.3, 5.64], [7.29, 7.75, 4.59], [3.53, 5.09, 0.92], [9.14, 9.52, 4.75], [0.18, 6.07, 9.45], [3.12, 9.08, 3.12], [2.73, 9.41, 0.63], [8.16, 1.75, 4.09], [4.2, 3.34, 6.58], [4.73, 4.79, 4.7], [6.7, 8.68, 1.83], [1.02, 7.15, 3.05], [4.56, 0.85, 6.04], [5.01, 7.0, 5.94], [5.01, 0.14, 1.54], [0.74, 2.24, 5.87], [1.47, 7.57, 7.51], [7.52, 6.96, 7.23], [6.34, 4.42, 7.21], [7.4, 4.13, 3.86], [5.45, 6.35, 8.46]], "P": [[4.43, 0.87, 3.72], [9.65, 7.38, 4.56], [7.09, 7.67, 9.36], [2.19, 4.17, 5.54], [9.29, 4.82, 0.57], [2.59, 1.25, 6.93], [9.64, 3.52, 4.53], [5.21, 4.82, 2.41], [9.75, 6.43, 7.35], [7.43, 2.26, 1.9], [8.1, 8.95, 6.55], [6.39, 4.4, 9.6], [6.7, 5.74, 5.39], [3.82, 7.75, 7.81], [2.03, 4.85, 9.46], [1.08, 9.24, 9.25], [7.4, 9.9, 3.53]], "Si": [[1.55, 3.29, 2.23], [5.47, 0.45, 9.41], [6.0, 2.61, 5.15], [8.64, 9.09, 0.35], [7.19, 6.46, 2.55], [0.91, 9.74, 2.65], [6.29, 1.73, 7.43], [3.08, 7.17, 4.6], [2.9, 7.18, 1.7], [9.97, 2.42, 7.98]]}}, "density": {"method": "The volume that VASP's r²SCAN gave after the learned potential's quench.", "known_error": "Against 31 measured amorphous metals it was 3% high on average, and its root-mean-square error in a change was 9%.", "g_per_cm3": 6.73}}